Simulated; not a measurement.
{"stack_from_the_bottom_up": "Rh(111) | about 3 H atoms per nm² | Rh(111)", "subject": "The electrical resistance and the adhesion of a join that holds foreign atoms, such as an etch, a precursor or the air leaves, as at the floor of a via in a chip's wiring.", "series": ["Conductors on both sides of about 3 H atoms per nm² (what changes is the conductor)", "H between two crystals of Rh(111) (what changes is its amount)", "About 3 foreign atoms per nm² between two crystals of Rh(111) (what changes is their element)"], "method": {"structure": "Plane-wave PAW r²SCAN in our DFT code, at 0 K, with a smooth cutoff centred on 510 eV and no spin–orbit coupling. The slab has 92 atoms and 56 Å², with vacuum beyond it and a dipole correction. Its crystals share one plane lattice, at which each bulk was relaxed along the normal. Each lead's outer planes keep that bulk's spacing, and the upper ones move as one block. The rest was relaxed with 16 k-points in the plane and 0.2 eV of Gaussian smearing, without spin.", "search": "The learned potentials PET-MAD-XS and PET-MAD proposed forms, in 945 relaxations and short anneals. Those varied each crystal's translation and twin, the foreign atoms' places, and the number of each lead's atoms at its face (by whole formula units), which come from or go to its bulk. 4 of 4 independent searches ended within 0.01 J/m² of PET-MAD's lowest. r²SCAN relaxed 13 forms, and the lowest that kept both leads' crystals whole is given. The faces, their orientation and the repeat were chosen, and the foreign atoms were kept at the join and from forming a gas's molecules, so their loss wasn't tried.", "resistance": "Landauer transmission at zero bias between two semi-infinite perfect crystals, from plane-wave PAW DFT in our DFT code, in r²SCAN, PBEsol and LAK (the meta-GGA of Lebeda, Aschebrock and Kümmel), all on one structure. The junction's potential comes from a slab of 182 atoms, with about 15 Å or more of each crystal, k-points that span 38 Å or more, a Gaussian smearing of 0.1 eV and no search for lower electronic states. The program then solved that slab again with Fermi–Dirac occupations at 300 K, on k-points that it chose for an error of 2% in the resistance (256 inequivalent ones in r²SCAN, where the table of runs counts the first run's). Each crystal's potential comes from a bulk run of its own. The plane waves fade out smoothly around 510 eV in r²SCAN, 480 eV in PBEsol and 570 eV in LAK. The conductance per area, G, is averaged over the electrons' energies at 300 K, with the atoms at rest, and is summed over 724 inequivalent k-points in r²SCAN, which the program refined. With G₁ and G₂ the perfect crystals' ballistic conductances, the specific resistance is 1/G − (1/G₁ + 1/G₂)/2, a formula that takes the arriving electrons' directions to be randomised. 1 fΩ m² is 10⁻¹⁵ Ω m².", "adhesion": "The work of separation is the least that was found for a cut at the join, with the foreign atoms free to take any place on either face, so a fast crack may need more. The leads' atoms only relax after each such move, though that can rebuild a face. None comes from or goes to the bulk on parting, so the faces keep any vacancies of the join. The potentials relaxed 691 partings, and r²SCAN their best 6. Those came from two independent searches, whose works agreed within 0.01 J/m². They tried other places for the foreign atoms only in cuts that ran among them or within about a plane of the nearest, though then from any depth, and only relaxed the other cuts. Each half keeps the stack's plane lattice, and was shaken and relaxed by r²SCAN, with no other search for reconstructions. The energies are single points with 28 k-points and 0.15 eV of smearing, extrapolated to none, each with a search for lower electronic states, which tries other magnetic orders in r²SCAN only. PBEsol and RPBE use r²SCAN's structures, scaled evenly to their own mean volume of the two leads."}, "checks_and_errors": {"resistance": "This method missed its lab check. On sharp joins of 27 pairs of elemental metals, the main method differed from the resistances measured in cold, mostly sputtered multilayers by a factor of 1.8 on average, with 16 too high, and several off by over threefold. A magnet counted by a quarter of the sum of its two spins' resistances. Without the 4 pairs that mix most in those samples the mean factor was 1.6. Where two pairs' measurements differ by over 75%, it ordered them rightly 83% of the time. Through a layer of h-BN it was many orders of magnitude under the one measurement, whose transferred sheet may not have been in clean contact. We found no usable measurement for a conducting liner, a residue or a compound's join. As a second code, SIESTA with TBtrans repeated 88 of our smaller junctions in PBEsol, on the same structures and by the same formula. Of those, 53 had a liner or residue, and 81 were drawn at random. It gave no result on 2 more. It hadn't finished 2 more. Our DFT code's whole resistance differed from SIESTA's by a median 1.9%, and by at most 17%.", "adhesion": "Works of adhesion missed our lab check, on 12 similar pairs, nearly all with Cu. Clean cells at 0 K differed from the measurements, most of which were made hot, by 99% of their size on average (10 too high).", "our_tests_of_these_stacks": "In 12 stacks, longer leads with refined k-points moved the resistance by under 4%, but by 9% through graphene. In eight, denser k-points moved the work by under 1%. The structure is far less sure. Nearly tied forms have differed twofold in resistance. In ten such joins a repeat of 1.6 to 2 times the area, with nearly the same amount, changed the resistance by a median 11% and by up to 33%. It changed the work by a median 11% and by up to 43%, except that the weakest join's doubled. Those changes include any misses of the searches. In 12 drawn at random, a search of twice the effort from another seed ended over 0.01 J/m² lower twice and higher twice, by up to 0.09 J/m² (about 4% of a typical work). ", "limits": "A join with foreign atoms is in the lowest form that was found with the conductors' faces free to rearrange, and not as a process would leave it. Leads of one conductor are aligned or twinned, so their clean join has no ordinary grain boundary and little or no resistance, whereas two conductors' has its own. The repeat is too small for wide islands. Semilocal functionals can make an oxide or a halide conduct too well."}, "layers_in_r²SCAN": {"lower Rh": {"crystal": "fcc", "surface_cells": 9, "principal_strains_in_the_plane_percent": [0.0, 0.0], "strain_along_the_normal_percent": 0.0}, "H": {"atoms": {"H": 2}, "atoms_per_nm2": 3.6, "range_of_their_heights_A": 0.0}, "upper Rh": {"crystal": "fcc", "surface_cells": 9, "principal_strains_in_the_plane_percent": [0.0, 0.0], "strain_along_the_normal_percent": 0.0, "least_angle_between_its_closest_rows_and_those_of_the_crystal_below_deg": 0, "orientation": "the lower lead's"}, "the_conductor's_atoms_at_the_join_beyond_two_perfect_faces": 0}, "resistance": {"by_method": {"r²SCAN": {"specific_resistance_fOhm_m2": 0.0239, "conductance_per_fOhm_m2": 2.101, "perfect_crystal's_ballistic_conductance_per_fOhm_m2": 2.21, "percent_of_channels_reflected": 5.01, "program's_estimate_of_the_k_sum's_error_in_the_conductance_percent": 0.7}, "PBEsol": {"specific_resistance_fOhm_m2": 0.0232, "conductance_per_fOhm_m2": 2.093, "perfect_crystal's_ballistic_conductance_per_fOhm_m2": 2.2, "percent_of_channels_reflected": 4.87, "program's_estimate_of_the_k_sum's_error_in_the_conductance_percent": 0.8}, "LAK": {"specific_resistance_fOhm_m2": 0.0238, "conductance_per_fOhm_m2": 2.123, "perfect_crystal's_ballistic_conductance_per_fOhm_m2": 2.24, "percent_of_channels_reflected": 5.04, "program's_estimate_of_the_k_sum's_error_in_the_conductance_percent": 1.2}}, "range_across_methods_as_percent_of_their_mean": 2.6, "what_it_adds_to_a_via_of_10_by_10_nm_in_r²SCAN_ohm": 0.239}, "adhesion": {"the weakest cut": {"work_of_separation_J_m2": {"r²SCAN": 3.99, "PBEsol": 4.43, "RPBE": 3.22}, "H_atoms_on_each_half": {"lower": 1, "upper": 1}, "outer_layers_of_each_relaxed_half_ending_at_its_face": {"lower": "9 Rh / 9 Rh / 1 H", "upper": "9 Rh / 9 Rh / 1 H"}, "work_functions_of_the_parted_faces_in_r²SCAN_eV": {"lower half": 5.16, "upper half": 5.16}}}, "other_low_forms": [{"r²SCAN_energy_over_the_given_form_J_m2": 0.007, "r²SCAN_specific_resistance_fOhm_m2": 0.0216}, {"r²SCAN_energy_over_the_given_form_J_m2": 0.007, "r²SCAN_specific_resistance_fOhm_m2": 0.0205}], "with_copper_for_comparison": {"Cu(111) | about 3 H atoms per nm² | Cu(111)": {"specific_resistance_fOhm_m2": {"r²SCAN": 0.0769, "PBEsol": 0.0709, "LAK": 0.0808}, "work_of_separation_J_m2": {"r²SCAN": 2.77, "PBEsol": 2.96, "RPBE": 1.95}}}, "bonds_and_charges_in_r²SCAN": {"H": {"its_atoms": {"H": {"atoms": 2, "mean_bader_charge_e": -0.1, "mean_hirshfeld_moment_muB": 0.0}}, "their_neighbours": {"H-H": {"shortest_A": 2.68}, "H-Rh": {"shortest_A": 1.93, "within_2.08_A": {"for_each_atom": 6.0, "mean_A": 1.94}}}, "the_leads'_atoms_that_it_touches_beyond_that_range": {"Rh": {"atoms": 10, "mean_bader_charge_e": 0.01, "mean_hirshfeld_moment_muB": -0.04}}}, "the leads' deeper relaxed planes": {"lower Rh": {"Rh": {"atoms": 13, "mean_bader_charge_e": 0.0, "mean_hirshfeld_moment_muB": -0.06}}, "upper Rh": {"Rh": {"atoms": 18, "mean_bader_charge_e": 0.0, "mean_hirshfeld_moment_muB": 0.05}}}, "net_bader_charge_e_per_nm2": {"H": -0.3}}, "notes": ["From the bottom up, the repeat's layers of atoms around the H are 9 Rh / 9 Rh / 2 H / 9 Rh / 9 Rh, with 2.2, 1.1, 1.1 and 2.2 Å between their mean heights. The plane there that the fewest bonds between the leads' atoms cross has 100% as many as in the lower crystal, counting a bond as fading from 2.77 to 3.09 Å.", "r²SCAN found moments of up to 0.4 μB in the stack, 0.6 μB in the lower half and 0.4 μB in the upper half, counting the slab's far faces. The other methods' single points lost them, so those moments may be an artefact of r²SCAN."], "structure": {"about": "The relaxed slab. Its first 18 atoms and its next 18 are perfect crystal, which the lower and the upper lead continue.", "cell_A": [[8.0626, 0.0, 0.0], [-4.0313, 6.9825, 0.0], [0.0, 0.0, 33.0]], "atoms_A": [["Rh", 2.688, 3.103, 8.694], ["Rh", 1.344, 5.431, 8.694], ["Rh", 4.031, 0.776, 8.694], ["Rh", 5.375, 3.103, 8.694], ["Rh", 4.031, 5.431, 8.694], ["Rh", 6.719, 0.776, 8.694], ["Rh", 0.0, 3.103, 8.694], ["Rh", -1.344, 5.431, 8.694], ["Rh", 1.344, 0.776, 8.694], ["Rh", 1.344, 3.879, 6.5], ["Rh", 0.0, 6.207, 6.5], ["Rh", 2.688, 1.552, 6.5], ["Rh", 4.031, 3.879, 6.5], ["Rh", 2.688, 6.207, 6.5], ["Rh", 5.375, 1.552, 6.5], ["Rh", -1.344, 3.879, 6.5], ["Rh", -2.688, 6.207, 6.5], ["Rh", 0.0, 1.552, 6.5], ["Rh", 4.031, 2.334, 24.077], ["Rh", 2.688, 4.661, 24.077], ["Rh", 5.375, 0.006, 24.077], ["Rh", -1.344, 2.334, 24.077], ["Rh", -2.687, 4.661, 24.077], ["Rh", 0.0, 0.006, 24.077], ["Rh", 1.344, 2.334, 24.077], ["Rh", 0.0, 4.661, 24.077], ["Rh", 2.688, 0.006, 24.077], ["Rh", 5.375, 1.558, 26.271], ["Rh", 4.031, 3.885, 26.271], ["Rh", 2.688, 6.213, 26.271], ["Rh", 0.0, 1.558, 26.271], ["Rh", -1.344, 3.885, 26.271], ["Rh", -2.687, 6.213, 26.271], ["Rh", 2.688, 1.558, 26.271], ["Rh", 1.344, 3.885, 26.271], ["Rh", 0.0, 6.213, 26.271], ["Rh", 6.719, 0.777, 15.29], ["Rh", 5.367, 3.07, 15.323], ["Rh", 4.007, 5.444, 15.315], ["Rh", 1.345, 0.786, 15.298], ["Rh", 0.008, 3.07, 15.323], ["Rh", -1.344, 5.458, 15.337], ["Rh", 4.03, 0.786, 15.298], ["Rh", 2.688, 3.094, 15.305], ["Rh", 1.369, 5.444, 15.315], ["Rh", 5.377, 1.542, 13.083], ["Rh", 4.006, 3.867, 13.066], ["Rh", 2.688, 6.217, 13.077], ["Rh", -0.002, 1.542, 13.083], ["Rh", -1.344, 3.853, 13.045], ["Rh", -2.696, 6.241, 13.059], ["Rh", 2.688, 1.551, 13.089], ["Rh", 1.369, 3.866, 13.066], ["Rh", 0.008, 6.241, 13.059], ["Rh", 4.032, 2.327, 10.867], ["Rh", 2.688, 4.657, 10.865], ["Rh", 5.376, 0.0, 10.863], ["Rh", -1.344, 2.325, 10.864], ["Rh", -2.688, 4.656, 10.856], ["Rh", -0.001, 0.0, 10.863], ["Rh", 1.343, 2.327, 10.867], ["Rh", 0.0, 4.656, 10.856], ["Rh", 2.688, 0.0, 10.864], ["Rh", 0.001, 4.657, 17.517], ["Rh", 2.688, 0.007, 17.507], ["Rh", 1.346, 2.331, 17.508], ["Rh", 2.688, 4.656, 17.506], ["Rh", 5.374, 0.005, 17.502], ["Rh", 4.03, 2.331, 17.508], ["Rh", -2.688, 4.657, 17.517], ["Rh", 0.001, 0.005, 17.502], ["Rh", -1.344, 2.331, 17.507], ["Rh", 1.345, 3.884, 19.702], ["Rh", 0.001, 6.213, 19.701], ["Rh", 2.688, 1.556, 19.701], ["Rh", 4.03, 3.884, 19.702], ["Rh", 2.688, 6.213, 19.699], ["Rh", 5.376, 1.556, 19.7], ["Rh", -1.344, 3.883, 19.703], ["Rh", -2.688, 6.213, 19.701], ["Rh", 0.0, 1.556, 19.7], ["Rh", 2.688, 3.109, 21.907], ["Rh", 1.344, 5.437, 21.906], ["Rh", 4.032, 0.782, 21.907], ["Rh", 5.375, 3.109, 21.906], ["Rh", 4.031, 5.437, 21.906], ["Rh", 6.719, 0.782, 21.906], ["Rh", 0.0, 3.109, 21.906], ["Rh", -1.344, 5.437, 21.905], ["Rh", 1.344, 0.782, 21.907], ["H", -2.682, 4.653, 14.183], ["H", -0.005, 4.653, 14.183]]}, "run_times": ["r²SCAN relaxation of a bulk crystal, in our DFT code (1 atoms): 6 s on 8 vCPUs (AMD EPYC).", "r²SCAN relaxation of the bulk crystals on their common plane lattice, in our DFT code (1 atoms): 12 s on 16 vCPUs (AMD EPYC).", "search for the stack's forms with the learned potentials PET-MAD-XS and PET-MAD, 4 runs (92 atoms): 990 to 1,744 s each on 16 vCPUs (AMD EPYC).", "r²SCAN relaxation of the stack, in our DFT code, 13 runs (91 to 92 atoms): 311 to 817 s each on 16 vCPUs (AMD EPYC, Intel Xeon).", "r²SCAN single point of a strained bulk crystal, in our DFT code (1 atoms): 16 s on 16 vCPUs (AMD EPYC).", "r²SCAN single point, in our DFT code, 6 runs (37 to 92 atoms): 556 to 3,401 s each on 16 vCPUs (AMD EPYC, Intel Xeon).", "search for the weakest cut with the learned potentials PET-MAD-XS and PET-MAD, 2 runs (92 atoms): 123 to 138 s each on 16 vCPUs (AMD EPYC).", "r²SCAN relaxation of one of the parted halves, in our DFT code, 13 runs (36 to 56 atoms): 49 to 217 s each on 16 vCPUs (AMD EPYC, AMD EPYC 9R45, Intel Xeon).", "PBEsol relaxation of a bulk crystal, in our DFT code (1 atoms): 5 s on 8 vCPUs (AMD EPYC).", "PBEsol single point, in our DFT code, 2 runs (37 to 55 atoms): 222 to 295 s each on 16 vCPUs (AMD EPYC, Intel Xeon).", "RPBE relaxation of a bulk crystal, in our DFT code (1 atoms): 5 s on 8 vCPUs (AMD EPYC).", "RPBE single point, in our DFT code, 2 runs (37 to 55 atoms): 265 to 771 s each on 16 vCPUs (AMD EPYC, Intel Xeon).", "PBEsol single point, in our DFT code (92 atoms): 21 s on one H100.", "RPBE single point, in our DFT code (92 atoms): 32 s on one H100.", "r²SCAN transmission in our DFT code, 6 runs (182 atoms): 110 to 4,916 s each on one H100.", "PBEsol transmission in our DFT code, 2 runs (182 atoms): 103 to 3,338 s each on one H100.", "LAK transmission in our DFT code, 2 runs (182 atoms): 141 to 5,125 s each on one H100."]}